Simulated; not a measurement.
{"fragment": "cyclo[C(CH2CH3)(SiI3)CHCHCHCH]", "formula": "SiC7H9I3", "face": "δ-Ni₂Si(100)", "about": "Part of a network of reactions for the thermal atomic layer deposition of Ni2Si on itself. The slab was cut from the crystal at rev-vdW-DF2's lattice (a = 5.016, b = 3.715, c = 7.040 Å), and is 6.9 Å thick, with its lowest 44% of atoms held and Ni outermost. In rev-vdW-DF2 it had the lowest surface energy, by only 1 to 3%, of 57 endings of 9 low-index faces that aren't polar, each in its smallest cell, at chemical potentials midway between those of the film's equilibria with its two neighbouring solids. In rev-vdW-DF2's tests of this slab with Cl, CO and an adatom, a finer k-mesh than the energies' moved an energy of adsorption by up to 0.007 eV (0.5%), a wider cell (where the site was the same) by 0.009 eV (0.7%), and more held layers by 0.07 eV (5.0%), where the percentages are of those energies' mean size. The film is taken to be this form of the crystal, though it may grow in another, or be amorphous.", "method": "Plane-wave PAW DFT. rev-vdW-DF2 made the structures and vibrations, from starts that learned potentials proposed, and r²SCAN+rVV10, optB88-vdW and RPBE are single points on those structures. optB88-vdW is close kin to rev-vdW-DF2, so their agreement shows little, and RPBE has no dispersion, so it binds large fragments too weakly. A star marks what is adsorbed. Each fragment is alone in its cell on a clean face, where a film that grows is crowded and rough. Energies are electronic, with no zero-point energy unless they say so. The slab is Ni72Si36, with its lowest 48 atoms held, in a cell of 1.57 nm² by 25 Å, with a dipole correction. Its k-mesh is 2×2 shifted for structures and 2×2 shifted for energies, which are extrapolated from a Gaussian smearing of 0.2 eV. Each energy had a search for lower electronic states. rev-vdW-DF2's also tested for a magnet, and the other methods have spin only where it found one. Free molecules and solids were relaxed in rev-vdW-DF2 too, in cells and meshes of their own, and each method has one cutoff for them and the slab. Atoms count as bonded within 1.22 times the sum of their covalent radii plus 0.1 Å, and hollows of different stacking aren't told apart. Wavenumbers are with the slab held still, so by the reduced mass the stretch of a bond to one of its atoms is too low, by up to about half where that atom is much the lighter.", "search": "The learned potential PET-MAD relaxed 112 starts, which were made by bringing the free molecule down onto the face, so a form that lies behind a barrier isn't among them. It then tried 96 changes to the lowest. Another learned potential relaxed 144 more starts. DFT relaxed 4 of the proposed structures.", "known_errors": ["Against 9 binding energies of H, O and small molecules on Ru, Rh and Ir, derived from measurements, the mean absolute error was 0.33 eV (29% of the mean size) in rev-vdW-DF2, 0.49 (43%) in r²SCAN+rVV10, 0.33 (29%) in optB88-vdW and 0.29 (25%) in RPBE. In rev-vdW-DF2, all of them were too strong. RPBE's error is mostly that of NH₃ and two alkanes, which it binds too weakly or not at all. In rev-vdW-DF2, 7 differences between them of over 0.2 eV (0.61 on average) were 25% off, and 100% had the right sign. So rev-vdW-DF2 missed our pass mark (0.2 eV and 25%, with differences under 50% off and 85% right in sign). Trends between faces are barely tested. No measured case had a halogen, a precursor or a large ligand, or was on Mo or a compound.", "A random 75 early fragments were searched again, about three times as hard and from another seed. In rev-vdW-DF2 that found a state over 0.1 eV lower (3% of a mean formation energy) in 6 of them, by at most 0.8 eV. The larger ones among them had had about 50 to 65 starts on PET-MAD, where later ones have 112."], "first_starts_that_became_something_else_on_PET-MAD": {"cyclo[C(CH2CH3)(SiI2)CHCHCHCH]* + I*": 1, "cyclo[C(CH2CH3)(SiI)CHCHCHCH]* + 2 I*": 1, "[CH3][CH2][C]12[CH]3[CH]4[CH]5[CH]1[Si]4532* + 3 I*": 1}, "adsorption_energy_eV": {"reaction": "cyclo[C(CH2CH3)(SiI3)CHCHCHCH](g) → cyclo[C(CH2CH3)(SiI3)CHCHCHCH]*", "rev-vdW-DF2": -2.07, "r²SCAN+rVV10": -2.33, "optB88-vdW": -2.05, "RPBE": -0.37, "range": "1.96 eV, 115% of their mean size (0.28 eV without RPBE)", "signs": "agree"}, "formation_energy_eV": {"reaction": "7 CH4(g) + SiH4(g) + 3 HI(g) → cyclo[C(CH2CH3)(SiI3)CHCHCHCH]* + 13 H2(g)", "rev-vdW-DF2": 2.94, "r²SCAN+rVV10": 3.54, "optB88-vdW": 2.85, "RPBE": 6.19, "range": "3.34 eV, 86% of their mean size (0.69 eV without RPBE)", "signs": "agree"}, "desorption": {"about": "Whole, by detailed balance with an ideal gas, assuming that every collision sticks with no barrier, on 15 sites a nm². It may react sooner. The adsorbate's atoms vibrate harmonically on a rigid slab, with imaginary modes and those under 50 cm⁻¹ raised to that, which understates the entropy of what is loosely bound.", "°C": [200, 300, 400], "rev-vdW-DF2_zero_point_change_on_adsorbing_eV": -0.0, "free_energy_of_adsorption_at_10_Pa_eV": {"rev-vdW-DF2": [-0.47, -0.14, 0.19], "r²SCAN+rVV10": [-0.73, -0.4, -0.07], "optB88-vdW": [-0.45, -0.11, 0.21]}, "log10_rate_constant_per_s": {"rev-vdW-DF2": [-1.4, 2.3, 4.9], "r²SCAN+rVV10": [-4.2, 0.0, 2.9], "optB88-vdW": [-1.2, 2.5, 5.1], "range": [3.0, 2.5, 2.2]}, "unbound_at_this_structure_or_too_weakly_bound_for_a_rate_in": ["RPBE"]}, "in_rev-vdW-DF2": {"bonded": "C to 1 Ni (×4)", "bonds_to_the_slab_Å": {"C13–Ni(s)": [2.08], "C15–Ni(s)": [2.13], "C17–Ni(s)": [2.14], "C19–Ni(s)": [2.08]}, "own_bonds_Å": {"C1–C5": 1.52, "C5–C8": 1.53, "C8–Si9": 1.99, "Si9–I10": 2.48, "Si9–I11": 2.47, "Si9–I12": 2.47, "C8–C13": 1.52, "C13–C15": 1.42, "C15–C17": 1.49, "C8–C19": 1.52, "C17–C19": 1.42}, "bader_charge_e": -0.25, "bader_charges_e": {"C1": 0.01, "C5": 0.04, "C8": -0.51, "Si9": 1.8, "I10": -0.43, "I11": -0.44, "I12": -0.43, "C13": -0.14, "C15": -0.12, "C17": -0.12, "C19": -0.14}, "work_function_eV": {"clean": 4.96, "with_it": 4.87}, "d_band_centre_of_the_bonded_atoms_when_clean_eV": -1.34, "largest_move_of_a_slab_atom_Å": 0.39, "wavenumbers_cm-1": "14 15 18 44 46 53 73 76 87 121 125 145 151 211 235 251 290 336 363 393 405 422 452 555 580 676 743 753 759 776 783 873 887 950 960 989 1040 1049 1067 1113 1149 1228 1251 1299 1310 1337 1366 1381 1404 1433 1440 2915 2931 2956 2987 3013 3056 3065 3076 3088", "poses_and_their_eV_above_it_on_the_structures_mesh": [["C to 1 Ni (×4)", 0.0], ["I to 1 Ni (×2); C to 1 Ni (×2)", 0.13], ["I to 1 Ni (×2)", 0.14], ["I to 1 Ni (×2); C to 1 Ni (×4)", 0.23]], "structure_Å": "C1 0.00 0.00 2.73; H2 1.06 -0.15 2.46; H3 -0.09 -0.12 3.82; H4 -0.58 -0.81 2.26; C5 -0.52 1.35 2.25; H6 -1.55 1.51 2.62; H7 -0.61 1.32 1.15; C8 0.32 2.59 2.54; Si9 0.46 2.84 4.51; I10 2.05 1.26 5.57; I11 -1.79 2.54 5.50; I12 1.27 5.08 5.16; C13 -0.26 3.93 2.11; H14 -1.21 4.28 2.53; C15 0.81 4.79 1.76; H16 0.82 5.87 1.92; C17 2.07 4.00 1.76; H18 3.03 4.49 1.92; C19 1.77 2.66 2.11; H20 2.51 1.98 2.53; Ni(s) -0.51 4.48 0.11; Ni(s) 2.35 2.67 0.11"}, "run_times": ["a search for a fragment's poses with the learned potential PET-MAD (128 atoms): 2,049 s on 16 vCPUs (Intel Xeon).", "relaxations with a learned potential, and not DFT (128 atoms): 31 s on one shared H100.", "rev-vdW-DF2 relaxation of a slab, 5 runs (108 to 128 atoms): 70 to 572 s each on 16 vCPUs (AMD EPYC, Intel Xeon).", "rev-vdW-DF2 single point on a slab, with a search for lower electronic states, 3 runs (108 to 128 atoms): 65 to 795 s each on 16 vCPUs (AMD EPYC).", "r²SCAN+rVV10 single point on a slab, with a search for lower electronic states, 2 runs (108 to 128 atoms): 272 to 283 s each on 16 vCPUs (AMD EPYC).", "optB88-vdW single point on a slab, with a search for lower electronic states, 2 runs (108 to 128 atoms): 76 to 84 s each on 16 vCPUs (AMD EPYC, Intel Xeon).", "RPBE single point on a slab, with a search for lower electronic states, 2 runs (108 to 128 atoms): 53 to 70 s each on 16 vCPUs (AMD EPYC).", "rev-vdW-DF2 force constants of an adsorbate by finite differences in the DFT code, 4 runs (128 atoms): 858 to 1,236 s each on 16 vCPUs (AMD EPYC, Intel Xeon)."]}